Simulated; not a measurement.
{"material": "amorphous Zr₀.₆Si₀.₄O₂ on 4H-SiC", "family": "amorphous insulators on GaN and silicon carbide", "design": {"channel": "4H-SiC", "host": "Zr", "guest": "Si", "share": 0.4, "nitrogen": 0}, "what": "one cell of amorphous Zr₀.₆Si₀.₄O₂", "formula": "Zr21O70Si14", "method": "Quenched from the melt with the learned potential PET-MAD, which also gave the vibrations, and relaxed with its cell in r²SCAN (our DFT code). The gap with vibrations is from one snapshot, so its difference from the gap at rest is noisy. A gap is at Γ. It passes over one filled level for every 20 anions, and up to as many empty ones that are spread over fewer than ten atoms. The optical permittivity is from r²SCAN in VASP.", "check_against_measurements": {"summary": "Barriers for holes were compared with 18 photoemission values from three groups, mostly of simple oxides on GaN. A change of insulator within one group's values was 0.63 eV off, against 1.03 eV for predicting no change, but among the metal oxides alone it was hardly better than predicting no change. Barriers for electrons failed the same check (1.6 eV off, no better than no change), and oxynitrides, the interface's own dipole and the other properties are unchecked.", "properties": {"barrier for holes": {"bar": "missed, with an error in a change of 0.63 eV, where 0.5 was allowed and predicting no change gives 1.03", "least_change_taken_as_resolved": "0.65 eV"}}, "failed": {"barrier for electrons": "an error in a change of 1.63 eV, against a bar of 0.50 and 1.60 for predicting no change"}}, "known_limit": "Against 12 measured cases on GaN and SiC, ten of this method's conduction edges were within about 0.8 eV, as often high as low. MgO's was about 3 eV too low, and that of an oxide of Al and Ti 1.5 eV too high. So a change in the barrier for electrons between insulators was no better than predicting none.", "caveats": ["By our own rule, a cell is partly crystallised if its cations' strongest Bragg peak is over half a perfect crystal's. Glassy ones have 0.15 to 0.4 of it, and some lie between.", "The hybrid's gaps of these glasses can miss those of real films by about 2 eV either way. Silica's is 9.9 eV against a measured 8.9 (Afanas'ev and Stesmans, 2000), and MgO's barriers on GaN are 2.3 eV for holes and 0.1 for electrons, against a measured 1.2 and 2.8 (Supardan and colleagues, 2019)."], "quench_ps": 13.8, "partly_crystallised": false, "density_g_cm3": 3.832, "optical_permittivity_zz": 3.357, "gap_ev": {"r2scan": 4.494, "hse06": 5.63, "dielectric_dependent_pbe0": 6.881, "dielectric_dependent_pbe0_with_vibrations": 6.542}, "cations": {"Si": {"anions_around": 4.071, "median_bond_angstrom": 1.628}, "Zr": {"anions_around": 6.19, "median_bond_angstrom": 2.115}}, "largest_force_left_ev_angstrom": 0.05, "structure_from_learned_potential": {"lattice_angstrom": [[11.449, 0.0, 0.0], [0.0, 11.449, 0.0], [0.0, 0.0, 11.449]], "sites_fractional": [["Zr", 0.0794, 0.3147, 0.9277], ["O", 0.2223, 0.1954, 0.2769], ["Zr", 0.3945, 0.5854, 0.7909], ["Zr", 0.5573, 0.7151, 0.5865], ["Si", 0.2684, 0.8573, 0.9573], ["O", 0.4558, 0.3186, 0.4621], ["O", 0.4258, 0.6374, 0.1423], ["Zr", 0.9745, 0.9215, 0.8971], ["Zr", 0.1401, 0.2021, 0.439], ["O", 0.6534, 0.1965, 0.314], ["Zr", 0.4501, 0.2808, 0.6353], ["O", 0.6032, 0.4915, 0.2606], ["O", 0.4256, 0.4067, 0.7905], ["O", 0.8451, 0.0612, 0.289], ["O", 0.2718, 0.5984, 0.3762], ["O", 0.5445, 0.9104, 0.9594], ["O", 0.7933, 0.5429, 0.0943], ["Si", 0.147, 0.4703, 0.6814], ["O", 0.2588, 0.2971, 0.0425], ["O", 0.2272, 0.5773, 0.7324], ["O", 0.4062, 0.7528, 0.4716], ["Zr", 0.6508, 0.8131, 0.8461], ["O", 0.6986, 0.7137, 0.1988], ["Si", 0.0624, 0.5817, 0.0867], ["Si", 0.3351, 0.9038, 0.7104], ["O", 0.5947, 0.8899, 0.4761], ["Zr", 0.6487, 0.9922, 0.6047], ["O", 0.2494, 0.999, 0.6551], ["O", 0.5564, 0.4218, 0.0197], ["O", 0.9725, 0.6974, 0.0764], ["O", 0.6839, 0.8277, 0.6733], ["O", 0.3483, 0.5085, 0.9631], ["O", 0.9893, 0.0925, 0.4493], ["O", 0.9226, 0.0212, 0.0252], ["Si", 0.9008, 0.4412, 0.7365], ["O", 0.0609, 0.2033, 0.619], ["O", 0.8175, 0.9874, 0.5123], ["Zr", 0.8482, 0.6266, 0.951], ["Si", 0.6905, 0.4494, 0.5949], ["O", 0.1491, 0.7727, 0.5164], ["O", 0.8278, 0.8448, 0.3321], ["O", 0.5315, 0.7012, 0.7799], ["Si", 0.9014, 0.9757, 0.3884], ["Si", 0.7272, 0.109, 0.2323], ["O", 0.0374, 0.5076, 0.9707], ["Zr", 0.4282, 0.3287, 0.9506], ["O", 0.4557, 0.1246, 0.0089], ["O", 0.947, 0.335, 0.8139], ["Si", 0.3236, 0.6186, 0.046], ["O", 0.2754, 0.2276, 0.563], ["O", 0.0125, 0.524, 0.2058], ["O", 0.3254, 0.7229, 0.944], ["O", 0.2185, 0.8206, 0.2994], ["Zr", 0.1245, 0.4972, 0.3492], ["Zr", 0.4788, 0.9757, 0.103], ["O", 0.1302, 0.8546, 0.9353], ["O", 0.1774, 0.3564, 0.7609], ["O", 0.4202, 0.2938, 0.1998], ["O", 0.9683, 0.9877, 0.7393], ["O", 0.013, 0.5122, 0.6887], ["Zr", 0.2721, 0.6534, 0.5552], ["O", 0.6702, 0.6714, 0.9563], ["O", 0.1806, 0.4889, 0.543], ["O", 0.4333, 0.5804, 0.6165], ["Zr", 0.4869, 0.0648, 0.838], ["Si", 0.8732, 0.1548, 0.0257], ["O", 0.8217, 0.4048, 0.6247], ["O", 0.0263, 0.9102, 0.3663], ["O", 0.5995, 0.3657, 0.6548], ["O", 0.5326, 0.1263, 0.6334], ["O", 0.6107, 0.67, 0.4065], ["Zr", 0.8791, 0.6765, 0.2419], ["O", 0.3174, 0.9095, 0.0774], ["Si", 0.1069, 0.7985, 0.3855], ["Si", 0.714, 0.1528, 0.8076], ["O", 0.6643, 0.4336, 0.4524], ["Si", 0.2759, 0.2944, 0.1889], ["O", 0.6765, 0.5884, 0.6115], ["Zr", 0.6483, 0.839, 0.3137], ["O", 0.8411, 0.8021, 0.886], ["O", 0.1961, 0.627, 0.1058], ["O", 0.3265, 0.9391, 0.8541], ["Zr", 0.3628, 0.7335, 0.3037], ["O", 0.8249, 0.5301, 0.8153], ["O", 0.2275, 0.4187, 0.2362], ["Zr", 0.2019, 0.161, 0.7192], ["O", 0.7617, 0.1717, 0.1114], ["O", 0.3687, 0.1918, 0.794], ["O", 0.0328, 0.6828, 0.3455], ["O", 0.1173, 0.1551, 0.8711], ["O", 0.8196, 0.1677, 0.8947], ["O", 0.6406, 0.9972, 0.2049], ["O", 0.3153, 0.7682, 0.6952], ["Si", 0.6775, 0.5497, 0.3699], ["O", 0.4828, 0.8528, 0.2409], ["O", 0.4768, 0.9289, 0.7016], ["Zr", 0.9241, 0.1009, 0.6181], ["O", 0.595, 0.2156, 0.8494], ["O", 0.7623, 0.1549, 0.6729], ["O", 0.8148, 0.5652, 0.3536], ["Zr", 0.5403, 0.3267, 0.3226], ["O", 0.0638, 0.3441, 0.4042], ["O", 0.6686, 0.0123, 0.8041], ["Zr", 0.6188, 0.5675, 0.0932], ["O", 0.9724, 0.2496, 0.0484]]}, "structure_after_r2scan": {"lattice_angstrom": [[11.531, 0.33, -0.029], [0.33, 11.246, 0.037], [-0.029, 0.037, 11.467]], "sites_fractional": [["Zr", 0.0813, 0.3082, 0.935], ["O", 0.226, 0.1933, 0.2768], ["Zr", 0.3925, 0.5917, 0.7949], ["Zr", 0.5568, 0.7125, 0.5886], ["Si", 0.266, 0.8659, 0.958], ["O", 0.4524, 0.3328, 0.4621], ["O", 0.4186, 0.6345, 0.1482], ["Zr", 0.9662, 0.912, 0.8954], ["Zr", 0.1435, 0.1982, 0.4391], ["O", 0.6462, 0.1949, 0.3145], ["Zr", 0.4495, 0.2872, 0.6341], ["O", 0.609, 0.4914, 0.2601], ["O", 0.4253, 0.4082, 0.7895], ["O", 0.8408, 0.0624, 0.2867], ["O", 0.281, 0.5998, 0.3815], ["O", 0.5408, 0.9098, 0.9585], ["O", 0.7914, 0.5115, 0.0785], ["Si", 0.1478, 0.4753, 0.6825], ["O", 0.2531, 0.2974, 0.0451], ["O", 0.2235, 0.5826, 0.7331], ["O", 0.4077, 0.7579, 0.4775], ["Zr", 0.6496, 0.8085, 0.8452], ["O", 0.7119, 0.7087, 0.1994], ["Si", 0.0601, 0.5838, 0.0896], ["Si", 0.3362, 0.9051, 0.7116], ["O", 0.5978, 0.8963, 0.4717], ["Zr", 0.6538, 0.9906, 0.6021], ["O", 0.2508, 0.0009, 0.6476], ["O", 0.5554, 0.415, 0.0205], ["O", 0.9609, 0.6988, 0.0816], ["O", 0.6818, 0.8214, 0.6713], ["O", 0.3474, 0.5088, 0.9648], ["O", 0.9865, 0.0931, 0.4503], ["O", 0.9119, 0.0188, 0.019], ["Si", 0.9042, 0.4393, 0.733], ["O", 0.0606, 0.2017, 0.6176], ["O", 0.8205, 0.9903, 0.5144], ["Zr", 0.8488, 0.6154, 0.953], ["Si", 0.6937, 0.4387, 0.5928], ["O", 0.1553, 0.7874, 0.5167], ["O", 0.8271, 0.8438, 0.34], ["O", 0.5331, 0.6958, 0.7825], ["Si", 0.9011, 0.9805, 0.3898], ["Si", 0.7214, 0.1096, 0.2275], ["O", 0.033, 0.509, 0.9744], ["Zr", 0.4299, 0.3264, 0.9498], ["O", 0.452, 0.1293, 0.0055], ["O", 0.954, 0.3331, 0.8145], ["Si", 0.3203, 0.6199, 0.0495], ["O", 0.2742, 0.2304, 0.5584], ["O", 0.0173, 0.527, 0.2107], ["O", 0.3264, 0.7271, 0.9482], ["O", 0.2219, 0.8213, 0.2966], ["Zr", 0.1338, 0.5005, 0.3556], ["Zr", 0.4746, 0.9784, 0.1024], ["O", 0.1291, 0.8588, 0.9369], ["O", 0.1787, 0.3584, 0.7624], ["O", 0.4208, 0.288, 0.1977], ["O", 0.9614, 0.9894, 0.7426], ["O", 0.0106, 0.5121, 0.6823], ["Zr", 0.2754, 0.6561, 0.5578], ["O", 0.6705, 0.6706, 0.9622], ["O", 0.1852, 0.4932, 0.5452], ["O", 0.4348, 0.5792, 0.6206], ["Zr", 0.4859, 0.0632, 0.8362], ["Si", 0.865, 0.1585, 0.0223], ["O", 0.8266, 0.3922, 0.6252], ["O", 0.0232, 0.9112, 0.3522], ["O", 0.603, 0.3587, 0.6523], ["O", 0.5307, 0.1252, 0.6314], ["O", 0.6107, 0.6689, 0.4042], ["Zr", 0.8858, 0.6819, 0.2555], ["O", 0.315, 0.9199, 0.0762], ["Si", 0.1129, 0.803, 0.384], ["Si", 0.7074, 0.1537, 0.8062], ["O", 0.6717, 0.4258, 0.45], ["Si", 0.2773, 0.2927, 0.1893], ["O", 0.6772, 0.5805, 0.6091], ["Zr", 0.6491, 0.8378, 0.3117], ["O", 0.837, 0.7951, 0.8834], ["O", 0.1899, 0.6306, 0.1008], ["O", 0.3222, 0.9446, 0.8529], ["Zr", 0.3703, 0.7333, 0.308], ["O", 0.8249, 0.5331, 0.8083], ["O", 0.2341, 0.422, 0.2386], ["Zr", 0.2037, 0.166, 0.7173], ["O", 0.7546, 0.1776, 0.1093], ["O", 0.3674, 0.1939, 0.7888], ["O", 0.0435, 0.6827, 0.3551], ["O", 0.1268, 0.1519, 0.8718], ["O", 0.8097, 0.18, 0.8924], ["O", 0.6402, 0.9973, 0.1989], ["O", 0.3173, 0.7673, 0.7021], ["Si", 0.6843, 0.5453, 0.3693], ["O", 0.4839, 0.8538, 0.2409], ["O", 0.4764, 0.9253, 0.7052], ["Zr", 0.9221, 0.1077, 0.6184], ["O", 0.5849, 0.2163, 0.8478], ["O", 0.7559, 0.1536, 0.6727], ["O", 0.8204, 0.5612, 0.3566], ["Zr", 0.5347, 0.3325, 0.3216], ["O", 0.0702, 0.3487, 0.4068], ["O", 0.6688, 0.0108, 0.8055], ["Zr", 0.6266, 0.5544, 0.0894], ["O", 0.9668, 0.2458, 0.0463]]}, "run_times": ["r²SCAN and HSE06 on the channel's crystal in our DFT code (8 atoms): 8 s on 16 vCPUs (Intel Xeon).", "melt, quench and vibrations of the glass with PET-MAD, 6 runs (105 atoms): 1,181 to 1,304 s each on 4 vCPUs (Intel Xeon).", "r²SCAN relaxation of the glass in our DFT code, 6 runs (105 atoms): 92 to 478 s each on 16 vCPUs (AMD EPYC, Intel Xeon).", "levels of the glass in our DFT code, once with HSE06 and twice with dielectric-dependent PBE0, 6 runs (105 atoms): 206 to 408 s each on 16 vCPUs (AMD EPYC, Intel Xeon).", "melt and quench of the insulator on the channel with PET-MAD, 10 runs (279 atoms): 1,068 to 6,969 s each on 16 vCPUs (AMD EPYC).", "r²SCAN relaxation of the stack in our DFT code, 10 runs (375 atoms): 215 to 533 s each on 16 vCPUs (AMD EPYC, Intel Xeon)."]}